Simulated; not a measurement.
{"formula": "Mg3In", "space_group": "Pm-3m", "property": "surface energy and work function", "of": {"face": "(1 0 0)", "terminations": ["MgIn, with 2 Mg at 2.23 Å beneath it as cut", "2 Mg, with MgIn at 2.23 Å beneath it as cut"]}, "method": {"name": "r²SCAN on a slab", "program": "dft", "known_error": "In our r²SCAN tests, work functions were 0.2 eV too low on average and up to 0.7 (37 faces of 16 crystals), and five elements' mean surface energies within 21% of measurement; compounds' are untested."}, "notes": ["The surface stress is rough: in our test on one face of a metal, it went from 0.8 to 1.9 N/m with the mesh and the thickness.", "The cut breaks 20.1 Mg–In (3.16 Å) and 20.1 Mg–Mg (3.16 Å) bonds per nm², for the two new faces together.", "The slab's two sides differ, so its energy and stress are their means, and any pair of numbers is in the order of the terminations.", "The slab is bare and stoichiometric. A learned potential (PET-OMat) chose its cut and starting positions, from which r²SCAN relaxed it, with its middle held. A reconstruction may have been missed, and no other thickness was tried."], "values": {"mean_surface_energy_J_per_m2": 0.8, "work_function_eV": [3.94, 3.83], "mean_tensile_surface_stress_averaged_over_directions_N_per_m": 0.9, "outer_atoms_move_out_from_slab_middle_A": [{"Mg": 0.07, "In": -0.04}, {"Mg": -0.02}]}, "structure": {"cell": {"a": 4.464}, "sites": [["Mg", "3c", 0, 0.5, 0.5], ["In", "1a", 0, 0, 0]], "relaxed_in": "r²SCAN", "starting_structure": "a calculated one from the Materials Project", "slab": {"atoms": 16, "thickness_A": 17.9, "surface_cell": {"a": 4.46, "b": 4.46, "gamma": 90.0}}}, "ground_state": {"method": "r²SCAN", "program": "dft", "energy_above_hull_meV_per_atom": 0, "magnetic_order": "none"}, "run_times": {"this_property": ["The learned potential PET-OMat, first guess at the structure, which DFT may not use (4 atoms): 8 s on 4 vCPUs (AMD EPYC).", "The learned potential PET-OMat, screening and relaxations of candidate slabs, 3 runs (at most 112 atoms): from 24 s (1 face) to 62 s (9 faces) on 16 vCPUs, summing to 2.1 min.", "r²SCAN relaxation in a fixed cell, 5 runs (cell with vacuum, 4 steps): from 10 s (24 atoms, 36 k-points) to 51 s (40 atoms, 30 k-points) on 16 vCPUs (AMD EPYC), summing to 2.4 min.", "r²SCAN single point, 5 runs (cell with vacuum): from 10 s (24 atoms, 81 k-points) to 62 s (40 atoms, 63 k-points) on 16 vCPUs (AMD EPYC), summing to 2.5 min.", "r²SCAN single point, 4 runs: from 13 s (4 atoms, 2,535 k-points) to 42 s (8 atoms, 1,323 k-points) on 4 vCPUs (AMD EPYC), summing to 98 s.", "Together these used 2.0 vCPU-hours.", "These runs were for 5 cuts of its faces together."]}}